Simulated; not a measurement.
{"step": "the O vacancy + H₂ → 2 H on its cations", "site": "a vacancy of O", "place": "5.4 Å into the amorphous ZrO₂ from interface 1, amorphous ZrO₂ under amorphous Al₂O₃", "stack": "amorphous ZrO₂ on amorphous Al₂O₃", "series": ["the reactions of one O vacancy (at O56, a vacancy of O) in a stack of amorphous ZrO₂ on amorphous Al₂O₃, by the reagent", "the step the O vacancy + H₂ → 2 H on its cations, at the O vacancy of amorphous ZrO₂ in a stack of amorphous ZrO₂ on amorphous Al₂O₃, by its depth at interface 1, amorphous ZrO₂ under amorphous Al₂O₃"], "model": "The clean cell has 250 atoms and is 11.0 × 11.0 Å in the plane. It repeats 12 Å of amorphous ZrO₂ and 11 Å of amorphous Al₂O₃, with no vacuum. The periodic stack has 12 Å of amorphous ZrO₂ and 11 Å of amorphous Al₂O₃, with two abrupt interfaces and no hydrogen. Both glasses were melted and quenched together, with walls to keep their cations from mixing, on the learned potential NEP89, and then annealed on the learned potential PET-MAD, while a restraint kept the layers from polarising along the normal. This one was chosen from 8 that r²SCAN relaxed, by their energies, gaps, built-in fields and odd coordinations. It was made with Hf, of which Zr then replaced all. r²SCAN aged it by keeping whichever of 294 local disturbances lowered it, and relaxed its atoms and its period at a fixed area. The glass rearranged a little on that replacement, with atoms moving by up to 1.3 Å. It is one model of many possible local structures.", "method": "Plane-wave PAW DFT in our DFT code, with waves that fade out about a cutoff of 510 eV and end at 561, the one k-point (¼, ¼, ¼) and 0.01 eV of Gaussian smearing. A model of springs sketched routes for this step, with its possible partners and the sides from which they meet. PET-MAD and another learned potential followed those, and proposed 2 routes. The meta-GGA r²SCAN took a single point at each one's top, and relaxed the ends of each, with all atoms free in a fixed lattice. It ran a climbing-image nudged elastic band of five inner images on 2 of them, and the one with about the lowest top is given, with a preference for the named bonds and for low ends. The screened hybrid HSE06 then relaxed that route's ends and band again. The values in the double range-separated hybrid HISS are single points on HSE06's structures. The values in r²SCAN+rVV10 and the GGA RPBE are single points on r²SCAN's structures. The periodic images of each stage's fitted dipole are removed by this study's own model of layered dielectrics. Every functional's start, top and end were solved with a search for lower electronic states. This is one step at one site of one model, and another mechanism can be lower. The energies have no vibrations, tunnelling or temperature.", "known_errors": "Against 10 measured activation energies of H₂'s reaction with dangling bonds and of the H's loss, with zero-point terms, HSE06 was 0.35 eV off on average (16% of their size). That missed our marks, but beat predicting no change between like cases. The others' mean misses were: HISS 0.36 eV (17%), r²SCAN 0.39 eV (18%). At the Si and Ge of a channel, its barriers counted from H₂ in the gas were on average 0.33 eV too low (21%), and its energies to free an H atom 0.48 eV too high (18%). Some of the measured barriers count from H₂ dissolved in the oxide, which could move that first error by 0.1 eV (6%) either way. Those are all in Si, SiGe, SiC or SiO₂, and no other material's, passivant's or step's energy was checked. In 162 cases drawn at random, a wider search from another seed found a top over 0.1 eV lower in r²SCAN for 11, by up to 1.05 eV (65% of its barrier). In 124 cases, VASP's r²SCAN barrier on the same structures differed by 0.01 eV on average (0.9%). A site alone was relaxed once from the clean stack's structure, with no search for lower forms. ", "notes": ["In HSE06 and r²SCAN the start reacted as it relaxed, so it was relaxed again with Zr5–H251, Zr9–H251 and Zr26–H252 held apart, at about a learned potential's distance. It is no minimum, and energies that count from it depend on that distance.", "In HSE06 and r²SCAN the start's H₂ is stretched, so it is bound to the site and not free.", "In HSE06 and r²SCAN the program warned that the band's barrier is doubtful.", "In HSE06 and r²SCAN no point of the path is higher than its start, which stands for the top.", "In HSE06 and r²SCAN the path from the start has to climb at least 0.23 eV out of a well past the top, which is more than its barrier. So no rate is given that way.", "In HSE06 and r²SCAN the path passes a well of at least 0.23 eV, so it is more than one step, and only one of its tops was climbed.", "The two paths differ in whether Zr16–O52 changes, so some of the functionals' spread may come from that."], "conventions": "The reaction energy is the end's less the start's. Each is this route's own local minimum, with the reactants or the products side by side, and their lowest form can lie well under it. Atoms keep their numbers in the clean stack, but for added ones and the site's own H, which follow those, and z runs across the layers. Each near atom is given in one periodic image, so a bond may cross the cell's edge. An IAO charge is an atom's charge in our DFT code's intrinsic atomic orbitals.", "bonds_in_HSE06": {"broken": ["Zr6–O234", "Zr7–O52", "Zr9–O237", "Zr9–H252", "Zr16–O52", "Zr36–O184", "H251–H252"], "formed": ["Zr5–H251", "Zr5–H252", "Zr6–H252", "Zr19–O234", "Zr26–H251", "Zr26–H252", "Zr36–O52"]}, "barrier_eV": {"HSE06": 0.0, "HISS": 0.0, "r²SCAN": 0.0, "r²SCAN+rVV10": 0.0, "RPBE": 0.0}, "reverse_barrier_eV": {"HSE06": 1.63, "HISS": 1.76, "r²SCAN": 1.61, "r²SCAN+rVV10": 1.6, "RPBE": 1.43}, "reaction_energy_eV": {"HSE06": -1.63, "HISS": -1.76, "r²SCAN": -1.61, "r²SCAN+rVV10": -1.6, "RPBE": -1.43}, "eV over the neutral site alone and H₂ in the gas": {"start": {"HSE06": 0.13, "HISS": 0.11, "r²SCAN": 0.07, "r²SCAN+rVV10": -0.06, "RPBE": 0.42}, "top": {"HSE06": 0.13, "HISS": 0.11, "r²SCAN": 0.07, "r²SCAN+rVV10": -0.06, "RPBE": 0.42}, "end": {"HSE06": -1.5, "HISS": -1.64, "r²SCAN": -1.54, "r²SCAN+rVV10": -1.67, "RPBE": -1.02}}, "agreement_of_the_functionals": {"spread_of_the_barrier": "0.00 eV, where HSE06's barrier is 0.00 eV", "all_give_the_reaction_energy_one_sign": true}, "paths": {"HSE06": {"distance_along_it_angstrom": [0.0, 1.1, 2.21, 3.49, 4.51, 5.82, 6.88], "uncorrected_energy_eV": [0.0, -0.68, -1.04, -1.1, -0.86, -1.04, -1.63], "lengths_angstrom": {"Zr5–H251": [3.58, 3.55, 3.77, 3.85, 3.55, 2.57, 2.12], "Zr5–H252": [2.83, 2.07, 2.08, 2.02, 2.02, 1.99, 2.0], "Zr6–O234": [2.31, 2.3, 2.35, 2.52, 3.05, 3.14, 3.21], "Zr6–H252": [3.61, 3.67, 3.59, 3.13, 2.69, 2.39, 2.17], "Zr7–O52": [2.54, 2.61, 3.2, 3.76, 3.76, 3.66, 3.69], "Zr9–O237": [2.69, 2.68, 3.15, 3.34, 3.24, 3.09, 3.12], "Zr9–H251": [2.12, 1.9, 2.04, 2.06, 1.99, 1.95, 2.07], "Zr9–H252": [2.09, 2.12, 2.41, 3.08, 3.4, 3.75, 4.04], "Zr16–O52": [2.28, 2.32, 2.46, 3.17, 3.14, 2.85, 2.88], "Zr19–O234": [3.09, 3.1, 3.05, 2.93, 2.46, 2.43, 2.4], "Zr26–H251": [3.48, 3.67, 4.23, 4.34, 3.96, 2.93, 2.18], "Zr26–H252": [2.92, 2.25, 2.07, 2.0, 2.08, 2.2, 2.39], "Zr36–O52": [3.65, 3.61, 3.26, 2.73, 2.49, 2.34, 2.3], "Zr36–O184": [2.45, 2.48, 2.56, 2.75, 2.93, 3.04, 3.11], "H251–H252": [0.82, 1.86, 2.51, 3.01, 2.91, 2.25, 2.03]}}, "r²SCAN": {"distance_along_it_angstrom": [0.0, 1.07, 2.3, 3.48, 4.39, 5.71, 6.77], "uncorrected_energy_eV": [0.0, -0.64, -1.0, -1.07, -0.85, -1.02, -1.61], "lengths_angstrom": {"Zr5–H251": [3.58, 3.57, 3.79, 3.85, 3.55, 2.59, 2.12], "Zr5–H252": [2.83, 2.08, 2.08, 2.04, 2.02, 1.99, 2.01], "Zr6–O234": [2.35, 2.35, 2.39, 2.5, 2.92, 3.06, 3.17], "Zr6–H252": [3.61, 3.65, 3.55, 3.2, 2.76, 2.43, 2.17], "Zr7–O52": [2.53, 2.6, 3.3, 3.85, 3.74, 3.63, 3.62], "Zr9–O237": [2.66, 2.67, 3.2, 3.38, 3.24, 3.06, 3.04], "Zr9–H251": [2.12, 1.9, 2.04, 2.04, 1.99, 1.94, 2.07], "Zr9–H252": [2.08, 2.11, 2.45, 2.94, 3.35, 3.74, 4.04], "Zr19–O234": [3.06, 3.06, 3.03, 2.95, 2.58, 2.51, 2.45], "Zr26–H251": [3.5, 3.71, 4.26, 4.34, 3.98, 2.96, 2.21], "Zr26–H252": [2.93, 2.3, 2.06, 2.01, 2.06, 2.18, 2.38], "Zr36–O52": [3.62, 3.59, 3.12, 2.52, 2.5, 2.37, 2.34], "Zr36–O184": [2.5, 2.52, 2.63, 2.86, 2.93, 3.04, 3.14], "H251–H252": [0.83, 1.87, 2.56, 2.91, 2.87, 2.24, 2.03]}}}, "hydrogen's_vibrations_in_r²SCAN": {"moving_atoms_with_all_others_held": ["H251", "H252"], "harmonic_modes_per_cm": {"start": [385, 583, 811, 957, 1393, 2981], "top": [385, 583, 811, 957, 1393, 2981], "end": [803, 938, 1005, 1140, 1308, 1362], "H₂ in the gas": [4437]}, "zero_point_energy_to_add_eV": {"barrier": {"H": 0.0, "D": 0.0}, "top_over_H₂_in_the_gas": {"H": 0.17, "D": 0.12}, "reverse_barrier": {"H": 0.034, "D": 0.024}, "reaction_energy": {"H": -0.034, "D": -0.024}}}, "electrons_in_HSE06": {"gap of amorphous ZrO₂, eV": 5.06, "start": {"iao_charges": {"H251": -0.02, "H252": 0.0, "Zr5": 1.33, "Zr9": 1.27, "Zr26": 1.42}, "localised orbitals over the valence edge of amorphous ZrO₂": [{"eV": 3.18, "spin": "both", "filling": 1.0, "largest_shares": {"Zr5": 0.17, "H252": 0.17, "Zr9": 0.16, "Zr26": 0.13}}]}, "top": {"iao_charges": {"H251": -0.02, "H252": 0.0, "Zr5": 1.33, "Zr9": 1.27, "Zr26": 1.42}, "localised orbitals over the valence edge of amorphous ZrO₂": [{"eV": 3.18, "spin": "both", "filling": 1.0, "largest_shares": {"Zr5": 0.17, "H252": 0.17, "Zr9": 0.16, "Zr26": 0.13}}]}, "end": {"iao_charges": {"H251": -0.27, "H252": -0.28, "Zr5": 1.36, "Zr9": 1.52, "Zr26": 1.53}, "localised orbitals over the valence edge of amorphous ZrO₂": [{"eV": 0.6, "spin": "both", "filling": 1.0, "largest_shares": {"H252": 0.27, "H251": 0.15, "O52": 0.08, "O92": 0.07}}]}}, "ends_in_HSE06": {"start": [{"atom": "H251", "bonds_angstrom": {"H252": 0.82}}, {"atom": "H252", "bonds_angstrom": {"H251": 0.82, "Zr9": 2.085}, "bond_angles_degrees": [81.3]}, {"atom": "Zr5", "bonds_angstrom": {"O194": 2.09, "O92": 2.116, "O52": 2.143, "O249": 2.166, "O75": 2.214, "O207": 2.235}}, {"atom": "Zr9", "bonds_angstrom": {"O52": 2.053, "H252": 2.085, "O54": 2.112, "O106": 2.122, "O250": 2.184, "O72": 2.231, "O237": 2.688}}, {"atom": "Zr26", "bonds_angstrom": {"O111": 1.977, "O246": 2.047, "O249": 2.059, "O54": 2.195, "O104": 2.232}}], "end": [{"atom": "H251", "bonds_angstrom": {"Zr9": 2.073, "Zr5": 2.124, "Zr26": 2.177}, "bond_angles_degrees": [101.2, 105.4, 109.8]}, {"atom": "H252", "bonds_angstrom": {"Zr5": 1.996, "Zr6": 2.17, "Zr26": 2.393}, "bond_angles_degrees": [98.1, 107.2, 141.8]}, {"atom": "Zr5", "bonds_angstrom": {"H252": 1.996, "O52": 2.053, "O194": 2.069, "H251": 2.124, "O92": 2.133, "O249": 2.134, "O207": 2.279, "O75": 2.351}}, {"atom": "Zr9", "bonds_angstrom": {"O106": 1.974, "O52": 2.014, "O250": 2.051, "H251": 2.073, "O54": 2.128, "O72": 2.225}}, {"atom": "Zr26", "bonds_angstrom": {"O111": 1.941, "O246": 2.061, "O249": 2.131, "O104": 2.142, "H251": 2.177, "O54": 2.243, "H252": 2.393}}]}, "near_atoms_in_HSE06_angstrom": {"start": {"H252": [0.0, 0.0, 0.0], "H251": [0.17, 0.04, 0.8], "Zr9": [1.15, 1.74, 0.0], "O194": [0.7, -1.73, -1.67], "O54": [-0.85, 2.34, 0.27], "O213": [-0.25, -2.65, 0.49], "O237": [2.68, -0.47, 0.07], "Zr5": [0.76, 0.07, -2.73], "O48": [-0.9, 0.6, 2.64], "Zr26": [-1.95, 1.6, -1.48], "O104": [-2.87, 0.79, 0.38], "O106": [1.78, 1.48, 2.01], "Zr14": [1.81, -2.56, -0.02], "O52": [1.71, 1.84, -1.97], "O90": [-2.52, -2.05, -1.08], "O249": [-0.66, 1.66, -3.09], "O118": [1.97, -2.27, 1.99], "Zr6": [-0.81, -3.17, -1.54], "Zr29": [2.78, -0.4, 2.37], "O250": [1.06, 3.91, 0.15], "Zr24": [0.62, 1.75, 3.63], "O111": [-3.25, 0.45, -2.43], "O72": [3.23, 2.57, -0.01], "O75": [2.66, -0.97, -3.18], "O92": [-0.04, -1.23, -4.19], "O246": [-2.54, 3.55, -1.28], "O234": [1.08, -4.33, -0.9], "Zr4": [-0.95, 4.46, -0.05], "Zr36": [4.25, -0.73, -1.51], "O207": [1.8, 1.05, -4.45], "Zr7": [0.75, 2.9, -4.07], "Zr16": [3.68, 2.97, -2.04], "Zr20": [1.62, -2.54, -4.29], "O79": [-2.79, -1.79, -4.18], "O57": [-2.24, -4.02, -2.84], "Zr19": [2.84, 4.71, 0.71], "O184": [5.5, -0.77, -3.62]}, "top, those over 0.1 Å from the start": {}, "end, those over 0.1 Å from the start": {"H252": [-1.17, -0.61, -2.17], "H251": [-0.18, 0.48, -0.78], "Zr9": [1.14, 1.84, 0.07], "O194": [0.84, -1.82, -1.63], "O213": [-0.37, -2.63, 0.37], "O237": [2.73, -0.83, 0.41], "Zr5": [0.67, -0.03, -2.66], "Zr26": [-2.0, 1.5, -1.4], "O104": [-2.98, 0.82, 0.37], "O106": [1.65, 1.38, 1.92], "Zr14": [1.72, -2.75, 0.11], "O52": [2.06, 0.87, -1.44], "O90": [-2.85, -1.93, -1.03], "O249": [-0.42, 1.8, -2.8], "O118": [1.76, -2.4, 2.15], "Zr6": [-1.06, -2.7, -1.6], "Zr29": [2.75, -0.52, 2.45], "O250": [1.03, 3.88, -0.03], "O111": [-3.35, 0.73, -2.56], "O72": [3.19, 2.69, -0.04], "O75": [2.71, -1.04, -3.25], "O92": [0.03, -1.34, -4.21], "O234": [1.29, -4.66, -0.6], "Zr4": [-1.0, 4.52, -0.22], "Zr36": [3.78, -0.66, -1.34], "O207": [1.73, 1.05, -4.36], "Zr7": [0.68, 2.93, -4.18], "Zr16": [3.93, 2.98, -2.03], "Zr20": [1.66, -2.64, -4.25], "O79": [-2.75, -1.65, -4.21], "O57": [-2.27, -3.75, -2.91], "Zr19": [2.73, 4.85, 0.61], "O184": [5.66, -0.89, -3.81]}}, "other_routes_in_r²SCAN": ["Its top lies 0.42 eV over the given one's."], "run_times": ["r²SCAN relaxation in our DFT code (250 atoms): 46 s on 16 vCPUs (AMD EPYC).", "r²SCAN single point with a search for lower states in our DFT code, 4 runs (249 to 251 atoms): 138 to 805 s each on 16 vCPUs (AMD EPYC, Intel Xeon).", "sketches of the reaction's routes from a model of springs: 3 s on 2 vCPUs (Intel Xeon).", "searches for saddles and their ends with a learned potential, and not DFT (251 atoms): 45 s on one shared H100.", "r²SCAN single point in our DFT code, 2 runs (251 atoms): 32 to 106 s each on 16 vCPUs (AMD EPYC, Intel Xeon).", "r²SCAN relaxation of a reaction's end in our DFT code, 7 runs (249 to 251 atoms): 93 to 699 s each on 16 vCPUs (AMD EPYC, Intel Xeon).", "search of the reaction's routes with the learned potential PET-MAD (251 atoms): 843 s on 16 vCPUs (Intel Xeon).", "r²SCAN elastic band in our DFT code, 2 runs (251 atoms): 644 to 1,275 s each on 16 vCPUs (AMD EPYC).", "HSE06 relaxation in our DFT code (250 atoms): 357 s on 16 vCPUs (AMD EPYC).", "HSE06 single point with a search for lower states in our DFT code (250 atoms): 613 s on 32 vCPUs (AMD EPYC).", "HSE06 relaxation of a reaction's end in our DFT code, 2 runs (251 atoms): 667 to 1,398 s each on 16 vCPUs (AMD EPYC, AMD EPYC 9755).", "HSE06 relaxation of a reaction's end in our DFT code, 2 runs (249 to 251 atoms): 15 to 16 s each on one H100.", "HSE06 elastic band in our DFT code (251 atoms): 81 s on one H100.", "HSE06 single point with a search for lower states in our DFT code, 3 runs (249 to 251 atoms): 38 to 45 s each on one H100.", "HISS single point with a search for lower states in our DFT code, 3 runs (249 to 251 atoms): 54 to 65 s each on one H100.", "HISS single point with a search for lower states in our DFT code (250 atoms): 638 s on 32 vCPUs (AMD EPYC).", "RPBE single point with a search for lower states in our DFT code, 4 runs (249 to 251 atoms): 74 to 206 s each on 16 vCPUs (AMD EPYC).", "r²SCAN+rVV10 single point with a search for lower states in our DFT code, 4 runs (249 to 251 atoms): 110 to 862 s each on 16 vCPUs (AMD EPYC, Intel Xeon).", "r²SCAN displacements of hydrogen in our DFT code, 2 runs (251 atoms): 504 to 848 s each on 16 vCPUs (AMD EPYC, Intel Xeon)."]}